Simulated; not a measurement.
{"formula": "Ni3AsSe", "space_group": "Pmc2_1", "property": "Bader charges", "method": {"name": "r²SCAN, with Bader's analysis of the density", "program": "our DFT code", "known_error": "In our tests on over 100 crystals, our DFT code's and VASP's mean charges of an element differed by 0.01 e in the median, and by about 0.3 e at most, in perchlorates, where our DFT code's match a calculation with all the electrons."}, "notes": ["Sites are numbered by element in the order of the structure's list, and are given only where an element's atoms differ by 0.05 e or more.", "A Bader charge is not an oxidation state: in a salt it's usually smaller, and in an alloy it also counts how the atoms share the space.", "Our own script averages the atoms' charges, and gives any maximum of the density on a bond between two like atoms of a non-metal or metalloid to those atoms.", "Electrons between the atoms, as in an electride, count as an atom's unless the density has a maximum there."], "structure": {"cell": {"a": 3.701, "b": 6.693, "c": 5.958}, "sites": [["Ni", "2a", 0, 0.0796, 0], ["Ni", "2a", 0, 0.3014, 0.3839], ["Ni", "2b", 0.5, 0.185, 0.6481], ["As", "2b", 0.5, 0.1402, 0.2544], ["Se", "2a", 0, 0.3657, 0.7683]], "relaxed_in": "r²SCAN", "starting_structure": "a calculated one from the Alexandria database"}, "values": {"mean_charges_e": {"Ni": 0.21, "As": -0.2, "Se": -0.43}, "charges_of_unlike_sites_e": {"Ni1": 0.27, "Ni2": 0.19, "Ni3": 0.17}, "mean_basin_volumes_Å3": {"Ni": 11.6, "As": 17.2, "Se": 21.7}}, "ground_state": {"method": "r²SCAN", "program": "our DFT code", "energy_above_hull_meV_per_atom": 49, "magnetic_order": "none"}, "run_times": {"this_property": ["Our DFT code, r²SCAN single point with Bader charges (10 atoms, 600 k-points): 2.2 min on 4 vCPUs (AMD EPYC)."]}}